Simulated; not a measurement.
{"material": "amorphous BGaO₃ on monolayer MoS₂", "family": "amorphous insulators on monolayer channels", "design": {"channel": "MoS2", "host": "Ga", "guest": "B", "share": 0.5, "nitrogen": 0}, "what": "one periodic stack of amorphous BGaO₃ and monolayer MoS₂, with two interfaces", "formula": "Ga28Mo12B28H8O88S24", "method": "A stack is periodic, with one perfect trigonal prismatic sheet of 12 formula units between the two faces of a film of the insulator. The film was melted and quenched alone by the learned potential PET-MAD, with every mass set to 25 u, and four hydrogens on each face, which extra anions balance (two H₂O in an oxide). Restraints kept it within 21 Å, the anions apart, and each hydrogen on an anion near its face. That potential, with D3's dispersion, laid the sheet on the film and set the stack's height. Then r²SCAN+rVV10 relaxed its atoms for up to about eight steps at Γ, and r²SCAN at one other k-point lined up the sheet and the film's middle by the potentials at their atoms. The insulator's edges are medians over 6 cells of the glass alone, which PET-MAD quenched and r²SCAN relaxed. They are from PBE0 with 1/ε∞ of exact exchange, in one snapshot of PET-MAD's zero-point and 300 K vibrations. The sheet is cut from the 2H crystal, as r²SCAN+rVV10 relaxes that. Its edges are the free sheet's in HSE06, each moved as spin–orbit coupling moves r²SCAN's. The code is our DFT code, but for the crystal, the spin–orbit shifts and the glass's ε∞, which are VASP's.", "check_against_measurements": {"summary": "This method failed its check, against 20 barriers for holes by photoemission on MoS₂ and WS₂ of one or more layers. A change of insulator was 1.31 eV off (root mean square), where 0.5 was allowed and predicting no change gives 1.28. The values were 1.0 eV off, and the worst, one each of TiO₂ and ZnO, 2.5 eV. Three changes of channel on silica were 0.95 eV off, against 0.57. Six conduction edges by internal photoemission were from 0.4 eV too low to 1.4 eV too high. These figures are from before hydrogen was tethered to the anions in the melt. The channel's gap, which the barrier for electrons subtracts, is unchecked, as are the density, the permittivity and the bonds.", "properties": {}}, "caveats": ["The barriers rest on the dipoles of the film's faces, which the potential and the assumed amount of hydrogen set, and the standard errors leave that out. The potential feels no long-range field, and nothing keeps a film unpolarised. So a stack's barriers are for the film's middle, between faces whose own can differ by 2 eV. An insulator that is grown on a sheet may meet it quite differently, and its screening of the sheet's gap isn't included.", "A stack has a gap if r²SCAN gives it over 0.3 eV at its one k-point. The others are averaged in, and the mean is unsound if they are the majority.", "By our own rule, a cell is partly crystallised if its cations' strongest Bragg peak is over half a perfect crystal's. Glassy ones have 0.15 to 0.4 of it, and some lie between.", "The hybrid's gaps of these glasses can miss those of real films by about 2 eV either way. Silica's is 9.9 eV against a measured 8.9 (Afanas'ev and Stesmans, 2000).", "The quick quench leaves defects in some films, such as molecules of water, or silicon with under four anions."], "this_stack": {"electron_barrier_ev": 0.634, "hole_barrier_ev": 4.218, "r2scan_gap_at_one_k_point_ev": 1.946}, "mean_of_all_stacks": {"electron_barrier_ev": 1.226, "hole_barrier_ev": 3.627, "percent_with_a_gap": 100.0}, "partly_crystallised": false, "strongest_bragg_peak_of_the_cations": 0.142, "closest_pair_across_without_hydrogen": {"atoms": "S–O", "angstrom": 3.12}, "hydrogens_on_no_anion": 0, "oxygens_with_two_or_more_hydrogens": 1, "quench_ps": 15.0, "structure_from_learned_potential": {"lattice_angstrom": [[11.0, 0.0, 0.0], [-5.5, 9.526, 0.0], [0.0, 0.0, 25.691]], "sites_fractional": [["Mo", 0.1796, 0.6863, 0.0616], ["S", 0.845, 0.3512, 0.0016], ["S", 0.8469, 0.3529, 0.1229], ["Mo", 0.3458, 0.0186, 0.0628], ["S", 0.0123, 0.6859, 0.0014], ["S", 0.0128, 0.6856, 0.1224], ["Mo", 0.1787, 0.1847, 0.0625], ["S", 0.8461, 0.8524, 0.0017], ["S", 0.8457, 0.8516, 0.1228], ["Mo", 0.3465, 0.5188, 0.062], ["S", 0.0127, 0.1844, 0.0017], ["S", 0.0131, 0.1861, 0.123], ["Mo", 0.513, 0.852, 0.0627], ["S", 0.1795, 0.519, 0.0011], ["S", 0.1788, 0.5194, 0.1215], ["Mo", 0.5125, 0.3514, 0.0624], ["S", 0.1796, 0.0185, 0.002], ["S", 0.1784, 0.0185, 0.123], ["Mo", 0.6796, 0.6856, 0.0619], ["S", 0.3457, 0.3508, 0.002], ["S", 0.3453, 0.3523, 0.123], ["Mo", 0.8472, 0.0188, 0.0627], ["S", 0.5132, 0.6863, 0.0013], ["S", 0.5136, 0.6852, 0.1223], ["Mo", 0.6795, 0.1862, 0.0629], ["S", 0.3476, 0.8541, 0.0021], ["S", 0.3453, 0.8513, 0.123], ["Mo", 0.8456, 0.5184, 0.062], ["S", 0.5126, 0.1845, 0.0021], ["S", 0.5124, 0.1854, 0.1233], ["Mo", 0.0122, 0.8522, 0.0622], ["S", 0.6787, 0.5184, 0.0015], ["S", 0.6792, 0.5192, 0.1227], ["Mo", 0.0122, 0.3512, 0.0618], ["S", 0.6808, 0.0204, 0.0035], ["S", 0.6805, 0.0196, 0.123], ["O", 0.6857, 0.6639, 0.3413], ["O", 0.0318, 0.2213, 0.5342], ["O", 0.266, 0.8219, 0.3391], ["B", 0.896, 0.1855, 0.7993], ["B", 0.2202, 0.5323, 0.2429], ["O", 0.4042, 0.4593, 0.8015], ["Ga", 0.1725, 0.4457, 0.7499], ["O", 0.265, 0.4035, 0.5244], ["O", 0.9077, 0.6326, 0.5738], ["O", 0.0536, 0.4793, 0.7102], ["Ga", 0.5739, 0.225, 0.3974], ["O", 0.2743, 0.7697, 0.6204], ["O", 0.1194, 0.3902, 0.2355], ["Ga", 0.0069, 0.4455, 0.2922], ["O", 0.1989, 0.096, 0.5431], ["B", 0.351, 0.5194, 0.4133], ["O", 0.7138, 0.3596, 0.5341], ["B", 0.0651, 0.9902, 0.547], ["O", 0.1869, 0.5335, 0.8138], ["O", 0.7564, 0.0244, 0.3185], ["O", 0.2541, 0.991, 0.4543], ["B", 0.9911, 0.7694, 0.576], ["B", 0.7454, 0.4003, 0.3103], ["Ga", 0.7652, 0.2369, 0.5574], ["B", 0.5966, 0.6741, 0.3755], ["O", 0.9604, 0.0848, 0.2683], ["Ga", 0.9, 0.5137, 0.4171], ["O", 0.6999, 0.3911, 0.8881], ["Ga", 0.1212, 0.2518, 0.2768], ["O", 0.2739, 0.7353, 0.5276], ["B", 0.9304, 0.1076, 0.5582], ["Ga", 0.3383, 0.9395, 0.655], ["O", 0.0396, 0.3118, 0.3309], ["Ga", 0.9686, 0.1486, 0.6991], ["O", 0.07, 0.43, 0.4968], ["B", 0.6191, 0.6171, 0.5352], ["O", 0.301, 0.447, 0.8814], ["O", 0.3974, 0.0431, 0.3762], ["Ga", 0.5392, 0.7738, 0.459], ["Ga", 0.0765, 0.8296, 0.4573], ["O", 0.5186, 0.9475, 0.3313], ["O", 0.8452, 0.4863, 0.7893], ["O", 0.1713, 0.6023, 0.2734], ["O", 0.094, 0.0845, 0.687], ["Ga", 0.9954, 0.581, 0.7455], ["O", 0.8065, 0.5458, 0.3148], ["O", 0.0356, 0.8529, 0.5287], ["O", 0.2903, 0.2931, 0.2998], ["O", 0.6206, 0.64, 0.5909], ["O", 0.9483, 0.993, 0.5623], ["O", 0.6244, 0.2656, 0.7212], ["O", 0.2914, 0.7669, 0.8911], ["B", 0.6002, 0.0559, 0.4773], ["Ga", 0.2602, 0.6063, 0.6509], ["O", 0.6035, 0.1475, 0.8194], ["B", 0.4032, 0.3972, 0.7531], ["O", 0.861, 0.5769, 0.6961], ["O", 0.5227, 0.8633, 0.2314], ["O", 0.6267, 0.7714, 0.7142], ["Ga", 0.8361, 0.5107, 0.6276], ["O", 0.7936, 0.9955, 0.6809], ["O", 0.0491, 0.8561, 0.6168], ["O", 0.1768, 0.8737, 0.7049], ["Ga", 0.6229, 0.9906, 0.8276], ["O", 0.3083, 0.6529, 0.7187], ["O", 0.8207, 0.3539, 0.2826], ["O", 0.595, 0.9176, 0.892], ["O", 0.5409, 0.4802, 0.7209], ["O", 0.3474, 0.958, 0.5683], ["O", 0.8637, 0.8358, 0.7173], ["B", 0.408, 0.4459, 0.8537], ["O", 0.5787, 0.839, 0.5947], ["O", 0.3471, 0.6269, 0.4416], ["O", 0.2882, 0.389, 0.7199], ["O", 0.7638, 0.33, 0.4292], ["O", 0.4589, 0.2633, 0.5389], ["Ga", 0.2798, 0.214, 0.6863], ["O", 0.0108, 0.4732, 0.3742], ["O", 0.3331, 0.9856, 0.7773], ["O", 0.3495, 0.3326, 0.6277], ["O", 0.0565, 0.6557, 0.4539], ["O", 0.6183, 0.712, 0.5047], ["B", 0.7949, 0.2153, 0.4304], ["O", 0.6779, 0.1099, 0.3922], ["B", 0.6013, 0.4017, 0.8607], ["O", 0.9798, 0.879, 0.416], ["O", 0.8797, 0.3689, 0.6144], ["Ga", 0.5156, 0.4919, 0.6487], ["O", 0.0169, 0.268, 0.6462], ["O", 0.4007, 0.2304, 0.414], ["B", 0.0362, 0.9897, 0.3836], ["Ga", 0.0237, 0.893, 0.6826], ["B", 0.5997, 0.3719, 0.5316], ["O", 0.1837, 0.0756, 0.379], ["Ga", 0.2871, 0.7305, 0.8238], ["Ga", 0.6961, 0.4561, 0.743], ["O", 0.5284, 0.9183, 0.4839], ["O", 0.2426, 0.3887, 0.4087], ["O", 0.5855, 0.3675, 0.8077], ["B", 0.7617, 0.6009, 0.3538], ["B", 0.2216, 0.8772, 0.7564], ["Ga", 0.5686, 0.2334, 0.653], ["O", 0.1271, 0.491, 0.6075], ["B", 0.7611, 0.8657, 0.706], ["O", 0.95, 0.0216, 0.3575], ["O", 0.8119, 0.1008, 0.5775], ["O", 0.4744, 0.5467, 0.3886], ["O", 0.6116, 0.4979, 0.5187], ["O", 0.4702, 0.8327, 0.7963], ["O", 0.3753, 0.12, 0.6586], ["O", 0.3649, 0.2461, 0.7524], ["Ga", 0.6584, 0.9994, 0.6327], ["O", 0.3492, 0.589, 0.2221], ["Ga", 0.3062, 0.2916, 0.3683], ["B", 0.2987, 0.8161, 0.5681], ["O", 0.5023, 0.947, 0.6834], ["O", 0.929, 0.2455, 0.4152], ["B", 0.9984, 0.3402, 0.3773], ["O", 0.0094, 0.2376, 0.7629], ["B", 0.1242, 0.3557, 0.5181], ["O", 0.6207, 0.1376, 0.6088], ["B", 0.0109, 0.379, 0.6271], ["B", 0.6574, 0.0264, 0.3486], ["O", 0.5295, 0.1292, 0.4719], ["Ga", 0.7666, 0.3267, 0.8353], ["O", 0.1476, 0.7467, 0.7814], ["O", 0.6218, 0.3148, 0.3348], ["B", 0.3024, 0.0769, 0.4063], ["B", 0.5449, 0.7101, 0.6058], ["O", 0.7484, 0.1416, 0.482], ["O", 0.5086, 0.437, 0.8823], ["O", 0.8996, 0.2749, 0.8365], ["O", 0.7908, 0.0506, 0.7921], ["Ga", 0.3699, 0.0746, 0.5131], ["Ga", 0.4832, 0.8018, 0.7271], ["Ga", 0.3061, 0.2875, 0.5588], ["Ga", 0.4831, 0.1738, 0.7749], ["B", 0.3928, 0.9338, 0.3481], ["O", 0.7962, 0.5945, 0.4042], ["Ga", 0.188, 0.607, 0.4781], ["O", 0.6378, 0.4174, 0.6306], ["O", 0.4337, 0.6132, 0.6351], ["O", 0.6185, 0.7958, 0.3958], ["B", 0.8909, 0.0446, 0.3144], ["H", 0.4121, 0.6907, 0.2277], ["H", 0.6198, 0.8977, 0.2232], ["H", 0.2515, 0.7464, 0.3148], ["H", 0.5245, 0.8941, 0.2671], ["H", 0.2048, 0.488, 0.8439], ["H", 0.3086, 0.4406, 0.9186], ["H", 0.3902, 0.8213, 0.9006], ["H", 0.6573, 0.983, 0.9175]]}, "structure_after_r2scan": {"lattice_angstrom": [[11.0, 0.0, 0.0], [-5.5, 9.526, 0.0], [0.0, 0.0, 25.691]], "sites_fractional": [["Mo", 0.1981, 0.7168, 0.0635], ["S", 0.8646, 0.3825, 0.0031], ["S", 0.8654, 0.3836, 0.125], ["Mo", 0.3653, 0.05, 0.0644], ["S", 0.0314, 0.7164, 0.0028], ["S", 0.0316, 0.7161, 0.1246], ["Mo", 0.1977, 0.2159, 0.0641], ["S", 0.8647, 0.8828, 0.0031], ["S", 0.8645, 0.8821, 0.1249], ["Mo", 0.3644, 0.5496, 0.064], ["S", 0.0312, 0.2157, 0.0032], ["S", 0.0313, 0.2158, 0.1249], ["Mo", 0.5313, 0.8825, 0.0643], ["S", 0.1975, 0.5493, 0.0029], ["S", 0.197, 0.55, 0.124], ["Mo", 0.5317, 0.3831, 0.0639], ["S", 0.1986, 0.0495, 0.0034], ["S", 0.1977, 0.0493, 0.125], ["Mo", 0.698, 0.7158, 0.0638], ["S", 0.3642, 0.3826, 0.0035], ["S", 0.3646, 0.3831, 0.1248], ["Mo", 0.8653, 0.0493, 0.0642], ["S", 0.531, 0.716, 0.0031], ["S", 0.5315, 0.7152, 0.1245], ["Mo", 0.6983, 0.2171, 0.0644], ["S", 0.366, 0.8843, 0.0036], ["S", 0.3644, 0.8823, 0.125], ["Mo", 0.865, 0.5496, 0.0638], ["S", 0.5316, 0.2162, 0.0033], ["S", 0.5317, 0.217, 0.1251], ["Mo", 0.0313, 0.8826, 0.0639], ["S", 0.6982, 0.5494, 0.003], ["S", 0.6984, 0.5495, 0.1247], ["Mo", 0.0309, 0.3824, 0.0639], ["S", 0.6988, 0.0504, 0.0043], ["S", 0.6984, 0.0496, 0.1251], ["O", 0.6554, 0.6421, 0.3394], ["O", 0.0214, 0.1962, 0.5244], ["O", 0.2516, 0.8082, 0.3418], ["B", 0.9006, 0.1809, 0.7967], ["B", 0.2159, 0.5227, 0.2452], ["O", 0.4069, 0.4546, 0.8008], ["Ga", 0.1783, 0.4425, 0.7504], ["O", 0.2515, 0.3912, 0.5263], ["O", 0.909, 0.6245, 0.5728], ["O", 0.0598, 0.475, 0.7098], ["Ga", 0.5595, 0.216, 0.3955], ["O", 0.2791, 0.7656, 0.6193], ["O", 0.1082, 0.3821, 0.2367], ["Ga", 0.9966, 0.4363, 0.2889], ["O", 0.1967, 0.0879, 0.5454], ["B", 0.3275, 0.5043, 0.4159], ["O", 0.7106, 0.3531, 0.5333], ["B", 0.0628, 0.9813, 0.5502], ["O", 0.1949, 0.533, 0.8137], ["O", 0.7435, 0.0156, 0.32], ["O", 0.2429, 0.9825, 0.4545], ["B", 0.9908, 0.7611, 0.5745], ["B", 0.7314, 0.3893, 0.3079], ["Ga", 0.7621, 0.2296, 0.5547], ["B", 0.5712, 0.6552, 0.3751], ["O", 0.9482, 0.0736, 0.2707], ["Ga", 0.8804, 0.5045, 0.4146], ["O", 0.7079, 0.39, 0.886], ["Ga", 0.1081, 0.2413, 0.277], ["O", 0.2467, 0.7362, 0.5251], ["B", 0.9274, 0.0969, 0.5565], ["Ga", 0.3458, 0.9381, 0.6532], ["O", 0.0269, 0.3046, 0.3307], ["Ga", 0.975, 0.1471, 0.696], ["O", 0.0531, 0.4143, 0.5003], ["B", 0.61, 0.6081, 0.5359], ["O", 0.3115, 0.452, 0.8813], ["O", 0.3832, 0.0341, 0.3755], ["Ga", 0.5181, 0.7592, 0.459], ["Ga", 0.0681, 0.8189, 0.457], ["O", 0.504, 0.9368, 0.3315], ["O", 0.8512, 0.4814, 0.7876], ["O", 0.1649, 0.5951, 0.2737], ["O", 0.0986, 0.0804, 0.6844], ["Ga", 0.0008, 0.5776, 0.7443], ["O", 0.7863, 0.5339, 0.3127], ["O", 0.0282, 0.8461, 0.5279], ["O", 0.2759, 0.2841, 0.302], ["O", 0.6254, 0.6383, 0.5914], ["O", 0.9484, 0.9867, 0.5678], ["O", 0.6297, 0.2628, 0.7194], ["O", 0.291, 0.774, 0.8888], ["B", 0.5872, 0.0456, 0.4773], ["Ga", 0.2609, 0.601, 0.6505], ["O", 0.6114, 0.1456, 0.8176], ["B", 0.4069, 0.3922, 0.7527], ["O", 0.8662, 0.5729, 0.6948], ["O", 0.5323, 0.8408, 0.2338], ["O", 0.6298, 0.7677, 0.7093], ["Ga", 0.8375, 0.504, 0.6267], ["O", 0.7984, 0.9948, 0.6791], ["O", 0.0535, 0.8501, 0.6147], ["O", 0.1828, 0.8713, 0.7027], ["Ga", 0.6299, 0.9884, 0.8275], ["O", 0.3146, 0.6496, 0.7178], ["O", 0.8103, 0.3465, 0.2806], ["O", 0.5991, 0.9181, 0.892], ["O", 0.5446, 0.4759, 0.72], ["O", 0.3472, 0.9555, 0.569], ["O", 0.8668, 0.8313, 0.7134], ["B", 0.4149, 0.4451, 0.8533], ["O", 0.5806, 0.836, 0.595], ["O", 0.3248, 0.6129, 0.4438], ["O", 0.2912, 0.3831, 0.7196], ["O", 0.7462, 0.32, 0.4282], ["O", 0.4557, 0.2593, 0.5381], ["Ga", 0.2844, 0.21, 0.686], ["O", 0.9913, 0.4646, 0.3721], ["O", 0.3399, 0.9822, 0.7749], ["O", 0.3531, 0.3294, 0.6274], ["O", 0.036, 0.6401, 0.4537], ["O", 0.5855, 0.6923, 0.5073], ["B", 0.7792, 0.2068, 0.4296], ["O", 0.6612, 0.0987, 0.3927], ["B", 0.6078, 0.3993, 0.8594], ["O", 0.9679, 0.8607, 0.4143], ["O", 0.877, 0.3595, 0.6138], ["Ga", 0.5191, 0.4897, 0.6482], ["O", 0.0246, 0.2666, 0.6427], ["O", 0.3874, 0.2211, 0.4141], ["B", 0.0216, 0.9763, 0.3842], ["Ga", 0.0292, 0.889, 0.6805], ["B", 0.5971, 0.3666, 0.531], ["O", 0.1687, 0.0661, 0.38], ["Ga", 0.2942, 0.731, 0.8231], ["Ga", 0.701, 0.4522, 0.7422], ["O", 0.5177, 0.908, 0.4847], ["O", 0.2202, 0.3725, 0.4128], ["O", 0.5909, 0.3654, 0.8061], ["B", 0.7368, 0.5846, 0.3516], ["B", 0.228, 0.8739, 0.7542], ["Ga", 0.5723, 0.2308, 0.6515], ["O", 0.1232, 0.4934, 0.607], ["B", 0.7653, 0.8629, 0.7025], ["O", 0.933, 0.0094, 0.3604], ["O", 0.8133, 0.0978, 0.5762], ["O", 0.4482, 0.5295, 0.3894], ["O", 0.6117, 0.4942, 0.5186], ["O", 0.4779, 0.8295, 0.7956], ["O", 0.3799, 0.1176, 0.658], ["O", 0.3699, 0.2415, 0.7519], ["Ga", 0.6617, 0.9972, 0.6318], ["O", 0.3471, 0.5686, 0.2291], ["Ga", 0.2884, 0.2823, 0.3704], ["B", 0.291, 0.8122, 0.5676], ["O", 0.5073, 0.9452, 0.6828], ["O", 0.9134, 0.2392, 0.4143], ["B", 0.9816, 0.3332, 0.3758], ["O", 0.0139, 0.2335, 0.7602], ["B", 0.1111, 0.3376, 0.5164], ["O", 0.6201, 0.132, 0.6069], ["B", 0.0111, 0.3755, 0.6253], ["B", 0.6423, 0.0164, 0.349], ["O", 0.5163, 0.118, 0.4717], ["Ga", 0.7749, 0.3239, 0.8346], ["O", 0.1535, 0.7436, 0.7792], ["O", 0.608, 0.2999, 0.3322], ["B", 0.2889, 0.0679, 0.4063], ["B", 0.5459, 0.7063, 0.6052], ["O", 0.7358, 0.1331, 0.4818], ["O", 0.515, 0.4339, 0.8811], ["O", 0.9066, 0.2713, 0.834], ["O", 0.7949, 0.046, 0.79], ["Ga", 0.3607, 0.0678, 0.5132], ["Ga", 0.489, 0.7995, 0.7263], ["Ga", 0.3033, 0.2816, 0.5595], ["Ga", 0.4898, 0.1707, 0.7739], ["B", 0.3783, 0.9224, 0.3487], ["O", 0.7697, 0.5776, 0.4022], ["Ga", 0.1648, 0.5919, 0.481], ["O", 0.6401, 0.4145, 0.6294], ["O", 0.4316, 0.6058, 0.6322], ["O", 0.5981, 0.778, 0.3963], ["B", 0.8777, 0.0348, 0.3166], ["H", 0.4158, 0.6696, 0.2333], ["H", 0.63, 0.8689, 0.2301], ["H", 0.2375, 0.7342, 0.3166], ["H", 0.5276, 0.883, 0.2664], ["H", 0.2143, 0.4894, 0.8442], ["H", 0.3199, 0.4462, 0.9186], ["H", 0.3874, 0.8263, 0.9014], ["H", 0.657, 0.9814, 0.9191]]}, "definitions": "The barrier for holes is the channel's valence edge less the insulator's, and that for electrons is the insulator's conduction edge less the channel's. By our own rule, the glass's valence edge passes over one filled level for every 20 anions, which in oxides usually puts it 0.2 to 0.7 eV under the highest, and with nitrogen can put it further. Its conduction edge passes over up to as many empty levels that are spread over fewer than ten atoms.", "run_times": ["r²SCAN and HSE06 on the channel in our DFT code, 2 runs (3 to 12 atoms): 8 to 30 s each on 16 vCPUs (AMD EPYC, Intel Xeon).", "melt, quench and vibrations of the glass with PET-MAD, 6 runs (125 atoms): 2,624 to 2,868 s each on 4 vCPUs (AMD EPYC).", "r²SCAN relaxation of the glass in our DFT code, 6 runs (125 atoms): 252 to 735 s each on 16 vCPUs (AMD EPYC).", "levels of the glass in our DFT code, once with HSE06 and twice with dielectric-dependent PBE0, 6 runs (125 atoms): 274 to 539 s each on 16 vCPUs (AMD EPYC, Intel Xeon).", "melt and quench of the film with PET-MAD, 16 runs (152 atoms): 1,190 to 2,886 s each on 4 vCPUs (AMD EPYC, Intel Xeon).", "relaxation of the sheet on the film with PET-MAD and D3, 16 runs (188 atoms): 301 to 707 s each on 4 vCPUs (AMD EPYC, Intel Xeon).", "r²SCAN+rVV10 relaxation of the stack in our DFT code, 16 runs (188 atoms): 65 to 284 s each on 16 vCPUs (AMD EPYC, Intel Xeon)."]}